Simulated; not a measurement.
{"formula": "CaLaNi10", "space_group": "Pmmm", "property": "Bader charges", "method": {"name": "r²SCAN, with Bader's analysis of the density", "program": "our DFT code", "known_error": "In our tests on over 100 crystals, our DFT code's and VASP's mean charges of an element differed by 0.01 e in the median, and by about 0.3 e at most, in perchlorates, where our DFT code's match a calculation with all the electrons."}, "notes": ["A Bader charge is not an oxidation state: in a salt it's usually smaller, and in an alloy it also counts how the atoms share the space.", "Our own script averages the atoms' charges, and gives any maximum of the density on a bond between two like atoms of a non-metal or metalloid to those atoms.", "Electrons between the atoms, as in an electride, count as an atom's unless the density has a maximum there.", "The remaining notes are on the crystal's structure and ground state.", "r²SCAN can give a metal moments that are too large, or that the real one lacks, and can choose the wrong order."], "values": {"mean_charges_e": {"Ca": 1.36, "La": 1.44, "Ni": -0.28}, "mean_basin_volumes_Å3": {"Ca": 12.2, "La": 19.1, "Ni": 13.3}}, "structure": {"cell": {"a": 3.918, "b": 4.92, "c": 8.522}, "sites": [["Ca", "1a", 0, 0, 0], ["La", "1g", 0, 0.5, 0.5], ["Ni", "1d", 0.5, 0, 0.5], ["Ni", "1f", 0.5, 0.5, 0], ["Ni", "2q", 0, 0, 0.3302], ["Ni", "2r", 0, 0.5, 0.1637], ["Ni", "4v", 0.5, 0.2486, 0.2468]], "relaxed_in": "r²SCAN", "starting_structure": "a calculated one from the Alexandria database"}, "ground_state": {"method": "r²SCAN", "program": "our DFT code", "energy_above_hull_meV_per_atom": 1, "magnetic_order": "ferromagnetic"}, "run_times": {"this_property": ["Our DFT code, r²SCAN single point with Bader charges (12 atoms, 504 k-points, spin-polarised): 48 s on 16 vCPUs (AMD EPYC)."]}}